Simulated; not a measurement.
{"formula": "AgHgF4", "space_group": "I4/mcm", "property": "band gap", "method": {"name": "HSE06, without phonons or spin–orbit coupling, but for the values that name the coupling", "program": "dft", "known_error": "We have no test on such magnets, and in our tests on 44 magnetic insulators of 3d metals HSE06 missed the measured gap by 0.7 eV on average."}, "notes": ["Whether the gap is direct is judged in the zone of the magnetic cell, which is twice as large as the crystal's primitive cell and folds its bands.", "That is with the moments along c, and is only an estimate, since a magnet's band edges may be other states in the two methods.", "The remaining notes are on the crystal's structure and ground state.", "r²SCAN can choose the wrong magnetic order, or give one to a crystal that really has none."], "values": {"band_gap_eV": 2.95, "gap_type": "indirect, but nearly direct", "least_direct_gap_eV": 2.98, "band_gap_with_spin_orbit_eV": 2.9, "sizes_of_the_largest_moments_within_atomic_spheres_μB": {"Ag": 0.62}}, "structure": {"cell": {"a": 5.54, "c": 10.976}, "sites": [["Ag", "4d", 0, 0.5, 0], ["Hg", "4a", 0, 0, 0.25], ["F", "16l", 0.196, 0.696, 0.1307]], "relaxed_in": "r²SCAN", "starting_structure": "a calculated one, made by putting other elements into a structure from the Materials Project or the Crystallography Open Database and relaxing it with the learned potential PET-OMat"}, "ground_state": {"method": "r²SCAN", "program": "dft", "energy_above_hull_meV_per_atom": 0, "band_gap_eV": 1.24, "band_gap_with_spin_orbit_eV": 1.2, "magnetic_order": "antiferromagnetic"}, "notes_on_the_results": {"notes": ["The gap with spin–orbit coupling is HSE06's, less the 0.05 eV that the coupling takes from the gap in r²SCAN on this structure."]}, "run_times": {"this_property": ["HSE06 single point with band energies (24 atoms, 32 k-points, bands at 1 k-point, spin-polarised): 82 s on 16 vCPUs (AMD EPYC)."]}}